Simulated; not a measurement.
{"property": "XPS core-level shifts at a defect", "host": "monoclinic ZrO₂", "formula": "ZrO2", "space_group": "P2_1/c", "defect": "C on a site of O next to Ca on a site of Zr", "symbol": "C_O–Ca_Zr(-2)", "charge": -2, "series": ["Core-level shifts of C in monoclinic ZrO₂", "Core-level shifts of Ca in monoclinic ZrO₂", "Core-level shifts of the host's atoms around a guest on a site of O next to Ca on a site of Zr in monoclinic ZrO₂"], "method": "Every value is calculated by DFT, and not measured, in the plane-wave PAW program VASP 6.6.1. The cell has 144 sites, on a lattice from r²SCAN in our DFT code, with one mean-value k-point, a cutoff of 410 eV and the PAW files C, Ca_sv, O and Zr_sv. The start is the lowest state of this charge in an earlier search of many sites, shapes and spins, in r²SCAN and HSE06. Its relaxation is in the meta-GGA r²SCAN, as a closed shell. That state's bonds, charges and core levels are used to choose at most three atoms, within 5.5 Å of the defect. On that structure, r²SCAN, the screened hybrid HSE06 and the GGA PBEsol give each one's binding energy as the difference of two total energies (ΔSCF), without and with a whole core hole. Its electron leaves the cell, the valence electrons relax, and the atoms and the other core electrons are held. The hole has no spin, and there is no spin–orbit coupling. Such an energy holds a constant of the PAW file, so only its shift is given, from a reference in the same supercell. Our own code aligns each cell with the perfect one by its far atoms' core levels, and takes out the potential of a charged defect's images, as Kumagai and Oba's point charges (Phys. Rev. B 89, 195205) in the crystal's calculated static permittivity. Bader charges are from critic2, with the smooth valence density summed in the whole density's basins, so they can differ from all-electron ones. The warm-ups start from neutral atoms' density, which in a charged cell draws a harmless warning from VASP's mixer (BRMIX).", "definitions": "A positive shift is to a higher binding energy. It's that between two peaks of one sample, with one Fermi level, in the limit of few defects. A defect that moves the Fermi level also moves all the peaks together, which isn't counted. A charged defect's own potential is counted, with no screening by free carriers or by a nearby defect of the other sign. The initial-state part is from the Kohn–Sham core level in the ground state, and the screening part is the rest, which is negative where the electrons screen the hole better than at the reference. The final state is the one that an SCF with a closed shell reached, and there are no satellites, widths or intensities. Few atoms lie beside a dilute defect, so a shift doesn't show that its peak could be seen. A small v is a vacancy.", "lab_check": "This method missed its lab check, whose mark was a mean miss of 25%. On 36 shifts of a host's atom with one or two known bonds changed, r²SCAN's mean miss was 0.63 eV, or 56% of the measured shifts' mean size (59% in HSE06 and 52% in PBEsol). Of the 34 that were measured at 0.3 eV or more, it gave 33 the right sign and 1 almost no shift, but it gave the smaller shift of Si–H in silicon the wrong sign. All are lines of O, C, Si, Ge or As, so no metal's line was checked, and none was measured at a lone defect in a bulk crystal. They are of the same bond at a surface, at an interface or in a film, where its strain, screening and charge differ. Our shift was too large in 13 of the 14 where our defect was charged (mostly O–H), and too small in 15 of the 22 where it was neutral. On 6 shifts between two forms of a guest, mostly in heavily doped or implanted samples, r²SCAN's mean miss was 2.55 eV (89%), with every sign right. Most of that miss is from two shifts in SiO₂ between forms of opposite charge, which it made about 2.5 times too large.", "known_error": "In our tests in r²SCAN, a cell about twice as large moved 35 shifts at 16 charged defects by a mean 0.02 eV (1.5% of their mean size) and at most 0.08, and 12 shifts at 6 neutral ones by a mean 0.04 eV (6%) and at most 0.15, at a deep defect in silicon. A cutoff of 600 eV with harder PAW files for the light elements moved 20 shifts by a mean 0.01 eV (0.7%). Like atoms' core levels in the perfect cells differ by up to 0.04 eV, and mostly by under 0.01, so a shift of under 0.1 eV means little. Searching 61 defects again, with three times the random moves, found a lower state at 7 of their 183 stable charges (4%).", "lines": [{"line": "C 1s", "atom": "C1", "which": "the defect's own C", "neighbours_in_r²SCAN": "1 O at 1.54 Å and 3 Zr at 2.18 to 2.38 Å", "Bader_charge_in_r²SCAN_e": -0.91, "against": "the line of C_i(+4) in the same crystal", "note": "With the hole in the reference the lowest empty level lies only 0.03 eV in r²SCAN and 0.03 eV in PBEsol above the highest filled one, at this k-point. So some charge may have fallen towards that hole, or another final state may lie close by, and this shift is less sure.", "shift_eV": {"r²SCAN": -9.88, "HSE06": -10.3, "PBEsol": -9.07}, "agreement_between_methods": "The three methods agree on the sign. They span 1.23 eV, or 13% of their mean size.", "parts_in_r²SCAN_eV": {"initial_state": -8.38, "screening": -1.5}, "alignment_and_images_included_in_r²SCAN_eV": -1.07, "reference_sites_in_r²SCAN": [{"neighbours": "3 O at 1.28 to 1.29 Å and 3 Zr at 2.48 to 2.87 Å", "Bader_charge_e": 2.27}]}, {"line": "Ca 2p", "atom": "Ca2", "which": "the defect's own Ca", "neighbours_in_r²SCAN": "6 O at 2.20 to 2.38 Å", "Bader_charge_in_r²SCAN_e": 1.55, "against": "the line of Ca_Zr(-2) in the same crystal", "shift_eV": {"r²SCAN": 0.28, "HSE06": 0.32, "PBEsol": 0.25}, "agreement_between_methods": "The three methods agree on the sign. They span 0.07 eV, or 25% of their mean size.", "parts_in_r²SCAN_eV": {"initial_state": 0.38, "screening": -0.1}, "alignment_and_images_included_in_r²SCAN_eV": 0.03, "reference_sites_in_r²SCAN": [{"neighbours": "7 O at 2.21 to 2.41 Å", "Bader_charge_e": 1.56}]}, {"line": "O 1s", "atom": "O7", "which": "the O whose bonds the defect changes most, or one of several such, which is on or near a site of its own, 2.2 Å from the nearest part of the defect", "neighbours_in_r²SCAN": "2 Zr at 1.98 to 2.11 Å and 1 Ca at 2.22 Å", "Bader_charge_in_r²SCAN_e": -1.31, "against": "the line of O on the same kind of site in the perfect crystal", "shift_eV": {"r²SCAN": -0.79, "HSE06": -0.83, "PBEsol": -0.77}, "shift_from_the_mean_line_of_all_its_sites_eV": {"r²SCAN": -1.02, "HSE06": -1.08, "PBEsol": -1.0}, "agreement_between_methods": "The three methods agree on the sign. They span 0.06 eV, or 8% of their mean size.", "parts_in_r²SCAN_eV": {"initial_state": -0.79, "screening": 0.0}, "alignment_and_images_included_in_r²SCAN_eV": -0.35, "reference_sites_in_r²SCAN": [{"share": 0.5, "neighbours": "4 Zr at 2.15 to 2.27 Å", "Bader_charge_e": -1.36, "shift_from_the_mean_eV": 0.22}, {"is_this_atom's": true, "share": 0.5, "neighbours": "3 Zr at 2.05 to 2.16 Å", "Bader_charge_e": -1.3, "shift_from_the_mean_eV": -0.22}]}], "structure_in_r²SCAN": {"shape": "One C lies between the sites, with 1 O at 1.54 Å and 3 Zr at 2.18 to 2.38 Å. One Ca lies on a 7-fold site of Zr, with 6 O at 2.20 to 2.38 Å. A 3-fold site of O is empty, 1.31 Å from the C and 2.23 Å from the Ca. Those two atoms are 3.31 Å apart. The empty site of O is of kind 2 of 2, which has 3 Zr at 2.05 to 2.16 Å in the perfect crystal.", "largest_force_eV_per_Å": 0.02, "triplet_above_the_closed_shell_at_this_structure_and_k_point_eV": 2.31, "nearest_and_most_shifted_atoms": {"columns": "atom, x, y and z (Å from the defect's middle), Bader charge (e), and initial-state shift (eV; C 1s, Ca 2p, O 1s and Zr 3d) from its own site in the perfect crystal, or for one of the defect's own atoms from its reference", "rows": ["C1 -0.103 0.092 -1.495 -0.91 -8.38", "Ca2 0.446 -0.410 1.727 +1.55 +0.38", "O3 -0.070 1.094 -2.670 -1.19 +1.33", "Zr4 -2.012 -0.777 -0.655 +2.51 -0.73", "Zr5 0.973 1.907 -0.942 +2.44 -0.94", "O6 -1.460 -1.387 1.236 -1.30 -0.70", "O7 -0.765 1.335 2.369 -1.31 -0.79", "O8 1.164 -1.923 3.207 -1.35 -0.65", "O9 2.031 0.857 0.610 -1.37 -0.54", "O10 1.574 -1.997 0.435 -1.34 -0.55", "O11 1.631 0.773 3.412 -1.36 -0.67", "Zr12 1.217 -0.406 -3.418 +2.55 -0.58", "O13 -0.968 -2.501 -1.173 -1.29 -0.47", "O14 2.547 0.759 -2.002 -1.36 -0.43", "O15 -2.822 0.753 -1.952 -1.35 -0.30", "O16 -0.900 2.941 -1.183 -1.32 -0.33", "O17 -3.795 -1.937 0.469 -1.36 -0.61"]}, "references": {"C_i(+4)": "One C lies between the sites, with 3 O at 1.28 to 1.29 Å and 3 Zr at 2.48 to 2.87 Å.", "Ca_Zr(-2)": "One Ca lies on a 7-fold site of Zr, with 7 O at 2.21 to 2.41 Å."}, "primitive_cell_Å": ["5.1534 0.0000 -0.0098", "0.0000 5.2249 0.0000", "-0.8617 0.0000 5.2606"], "supercell_matrix": [[-1, -2, -1], [1, -2, 1], [-2, 1, 1]], "nearest_image_Å": 12.5}, "run_times": ["r²SCAN relaxation in VASP, with core levels and a triplet's single point, 3 runs (144 to 145 atoms): 763 to 1,166 s each on 16 vCPUs (AMD EPYC, Intel Xeon).", "r²SCAN relaxation of the perfect cell in VASP, with core levels and Bader charges (144 atoms): 405 s on 16 vCPUs (AMD EPYC).", "r²SCAN single point in VASP, and its Bader charges in critic2, 4 runs (144 to 145 atoms): 307 to 431 s each on 16 vCPUs (AMD EPYC).", "r²SCAN single points without a core hole and with each, in VASP, from a semilocal warm-up, 4 runs (144 to 145 atoms): 591 to 958 s each on 16 vCPUs (AMD EPYC, Intel Xeon).", "HSE06 single point without a core hole, in VASP, from a semilocal warm-up, 4 runs (144 to 145 atoms): 1,163 to 1,571 s each on 16 vCPUs (AMD EPYC).", "HSE06 single point with a core hole, in VASP, from a semilocal warm-up, 7 runs (144 to 145 atoms): 744 to 1,860 s each on 16 vCPUs (AMD EPYC, Intel Xeon).", "PBEsol single points without a core hole and with each, in VASP, from a semilocal warm-up, 4 runs (144 to 145 atoms): 300 to 623 s each on 16 vCPUs (AMD EPYC).", "PBEsol single point without a core hole, in VASP, from a semilocal warm-up (144 atoms): 140 s on 16 vCPUs (AMD EPYC)."]}